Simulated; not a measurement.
{"formula": "LiMnPaO5", "space_group": "C2/c", "property": "band gap", "method": {"name": "HSE06, without phonons or spin–orbit coupling, but for the values that name the coupling", "program": "dft", "known_error": "In our tests on 44 magnetic insulators of 3d metals, HSE06 missed the measured gap, mostly an edge of absorption, by 0.7 eV on average, and was usually too wide."}, "notes": ["The least direct gap is taken within one spin.", "Excitations within a partly filled d shell can absorb light far below this gap.", "That is with the moments along c, and is only an estimate, since a magnet's band edges may be other states in the two methods.", "Coordinates of k are in the reciprocal axes of the conventional cell.", "The remaining notes are on the crystal's structure and ground state.", "Few compounds of Pa have been made, so a missing competing phase is likelier than usual.", "r²SCAN+U can choose the wrong magnetic order, or give one to a crystal that really has none."], "structure": {"cell": {"a": 6.072, "b": 8.83, "c": 6.694, "beta": 109.44}, "sites": [["Li", "4e", 0, 0.3124, 0.25], ["Mn", "4a", 0, 0, 0], ["Pa", "4e", 0, 0.6455, 0.25], ["O", "4e", 0, 0.904, 0.25], ["O", "8f", 0.1331, 0.1854, 0.1186], ["O", "8f", 0.1788, 0.4473, 0.4533]], "relaxed_in": "r²SCAN+U (U = 1.7 eV on Mn)", "starting_structure": "a calculated one from the Alexandria database"}, "values": {"band_gap_eV": 3.29, "gap_type": "indirect, but nearly direct", "valence_top_at": "zone-boundary point k = (0, 1, 0)", "conduction_bottom_at": "Γ", "least_direct_gap_eV": 3.3, "least_direct_gap_at": "zone-boundary point k = (0, 1, 0)", "band_gap_with_spin_orbit_eV": 3.27, "sizes_of_the_largest_moments_within_atomic_spheres_μB": {"Mn": 2.61}}, "ground_state": {"method": "r²SCAN+U", "program": "dft", "energy_above_hull_meV_per_atom": 137, "band_gap_eV": 2.03, "band_gap_with_spin_orbit_eV": 2.01, "magnetic_order": "ferromagnetic"}, "notes_on_the_results": {"notes": ["Both edges belong to the majority spin.", "The gap with spin–orbit coupling is HSE06's, less the 0.02 eV that the coupling takes from the gap in r²SCAN+U on this structure."]}, "run_times": {"this_property": ["HSE06 single point with band energies (16 atoms, 45 k-points, bands at 5 k-points, spin-polarised): 2.6 min on 16 vCPUs (Intel Xeon)."]}}